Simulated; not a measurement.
{"formula": "BaTaSe3", "space_group": "P6_3/mmc", "property": "relaxed structure and formation energy", "method": {"name": "r²SCAN+rVV10", "program": "dft", "known_error": "On compounds with a large volume per atom in our tests, it missed measured formation enthalpies by 0.06 eV per atom and volumes by 1.7% on average. Its competing phases and elements may have used any of our builds. Put on one zero, their energies agreed within 0.13 meV per atom in nine of ten, but about one magnetic run in fifty ended in another state."}, "notes": ["A learned potential took the relaxation's first steps, and DFT finished it. No distortion of lower symmetry was looked for, except any that an order of spins or orbitals brings, so the crystal may be unstable against one.", "The values with spin–orbit coupling rest on a further run, with no atom moved. All the others leave it out.", "The hull is built from a list of measured and predicted phases of these elements, in the same method. Most of those were relaxed by a learned potential and then loosely by DFT, which in a few left the potential's cell as it was.", "In our tests the cohesive energies of 22 transition metals missed by 0.4 eV per atom on average, and a compound carries its elements' errors in proportion.", "The states at the Fermi level are averaged over about 0.1 eV.", "The formation energy is relative to bcc Ba, bcc Ta and trigonal Se.", "Our list of phases has no other structure of this formula, so none was compared."], "structure": {"cell": {"a": 7.178, "c": 5.85}, "sites": [["Ba", "2c", "1/3", "2/3", 0.25], ["Ta", "2a", 0, 0, 0], ["Se", "6h", 0.8265, 0.653, 0.25]], "relaxed_in": "r²SCAN+rVV10", "before_relaxation": {"source": "a calculated one from the Materials Project", "space_group": "P6_3/mmc", "cell": {"a": 7.278, "c": 5.926}, "sites": [["Ba", "2c", "1/3", "2/3", 0.25], ["Ta", "2a", 0, 0, 0], ["Se", "6h", 0.8276, 0.6552, 0.25]]}}, "values": {"formation_energy_eV_per_atom": -1.534, "energy_above_hull_meV_per_atom": 0, "cohesive_energy_eV_per_atom": 5.27, "band_gap_eV": 0.0, "states_at_fermi_level_per_eV_per_atom": 0.25, "unenhanced_sommerfeld_coefficient_mJ_per_K2_per_mol_of_atoms": 0.6, "density_g_per_cm3": 7.06, "volume_Å3_per_atom": 26.1, "magnetic_order": "none", "formation_energy_with_spin_orbit_eV_per_atom": -1.534, "band_gap_with_spin_orbit_eV": 0.0, "states_at_fermi_level_with_spin_orbit_per_eV_per_atom": 0.26, "dimensions_of_bonding": 3, "is_polar": false, "nearest_neighbours_Å": {"Ta–Se": 2.61, "Ba–Se": 3.54}, "neighbours": {"Ba": "12 Se (6 at 3.54 and 6 at 3.59 Å) [BaSe₁₂ anticuboctahedron]", "Ta": "6 Se at 2.61 Å and 2 Ta at 2.93 Å [TaSe₆ octahedron]", "Se": "2 Ta at 2.61 Å (68° apart) and 4 Ba (2 at 3.54 and 2 at 3.59 Å)"}, "lowest_mixture_of_other_formulas": [{"formula": "Ba3Ta2Se8", "space_group": "P2", "share_of_atoms": 0.52, "formation_energy_eV_per_atom": -1.608, "structure_is_by_analogy": true}, {"formula": "BaTa3Se6", "space_group": "P6_3/mcm", "share_of_atoms": 0.4, "formation_energy_eV_per_atom": -1.246, "structure_is_by_analogy": true}, {"formula": "BaSe", "space_group": "Fm-3m", "share_of_atoms": 0.08, "formation_energy_eV_per_atom": -2.395, "structure_is_from": "the Materials Project"}], "energy_above_that_mixture_meV_per_atom": -8}, "notes_on_the_results": {"notes": ["Through its 12 Se, Ba shares faces with 8 Ba and 6 Ta, and corners with 6 Ba and 6 Ta. Through its 6 Se, Ta shares faces with 6 Ba and 2 Ta, and corners with 6 Ba.", "The relaxed crystal is itself among the listed phases, one from the Materials Project, and the Materials Project or the COD lists a sample in its space group.", "No lower state came from starting with parallel spins.", "It has no gap, as the valence and conduction bands overlap, by at least 0.62 eV.", "With spin–orbit coupling it has no gap, as the valence and conduction bands overlap by at least 0.51 eV. Without it there is none, as they overlap by at least 0.62 eV. The two overlaps come from different k-points, so a change in them needn't all be the coupling's."]}, "run_times": {"relaxation_and_ground_state": ["r²SCAN+rVV10 single point, 5 runs (10 atoms): from 9 s (150 k-points, light settings) to 18 s (150 k-points, spin-polarised, light settings) on 4 vCPUs, summing to 76 s.", "r²SCAN+rVV10 relaxation (10 atoms, 175 k-points, 5 steps): 7 s on 16 vCPUs (AMD EPYC).", "r²SCAN+rVV10 single point with band energies, 2 runs (10 atoms, 252 k-points): 9 s (bands at 92 k-points) and 12 s (bands at 249 k-points) on 16 vCPUs (AMD EPYC).", "r²SCAN+rVV10 single point with band energies (10 atoms, 252 k-points, bands at 17 k-points): 19 s on 4 vCPUs (Intel Xeon).", "r²SCAN+rVV10 single point with density of states (10 atoms, 80 k-points, 640-point k-mesh for the density of states): 18 s on 4 vCPUs (AMD EPYC).", "r²SCAN+rVV10+SOC single point with density of states (10 atoms, 80 k-points, 640-point k-mesh for the density of states): 21 s on 16 vCPUs (AMD EPYC).", "r²SCAN+rVV10+SOC single point with band energies (10 atoms, 80 k-points, bands at 9 k-points): 9 s on 16 vCPUs (AMD EPYC).", "Together these used 23 vCPU-minutes."]}}